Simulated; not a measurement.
{"formula": "Bi3In5S12", "space_group": "C2/m", "property": "point defect", "of": {"defect": "Sn on In's site", "site": ["In", "4i", 0.4022, 0, 0.0059]}, "method": {"name": "r²SCAN supercell at one k-point, searched from several starting structures in PBEsol, corrected for its size, and set against HSE06's band edges", "program": "VASP 6.6.1, with our DFT code for the band edges and the permittivity, and pydefect 0.10.1 for the correction"}, "notes": ["Only the nearest neighbours are listed, so longer bonds may be left out.", "The remaining notes are on the crystal's structure and ground state.", "With spin–orbit coupling a gap in r²SCAN is usually too narrow, so it needn't be nearer the real one than the gap without."], "caution": "Some of these results are doubtful; see the notes after them.", "values": {"host_band_gap_eV": 2.09, "stable_charges": null, "transition_levels": [{"charges": "+1/0", "above_valence_band_eV": null, "below_conduction_band_eV": null}, {"charges": "0/-1", "above_valence_band_eV": null, "below_conduction_band_eV": null}], "formation_energy_with_fermi_level_at_valence_band_top_eV": {"+1": -1.15, "0": null, "-1": 2.04}, "formation_energy_with_fermi_level_in_mid_gap_eV": null, "growth_for_these_energies": {"favours_the_defect": "most", "chemical_potentials_from_elements_at_0_K_eV": {"Sn": -0.47, "In": -1.16}, "in_equilibrium_with": ["the phases into which the crystal would decompose, in its place", "solid In₂S₃ from the Materials Project", "solid Sn₂S₃ from the Materials Project"]}, "unpaired_electrons": {"+1": 0, "0": 1, "-1": 0}}, "structure": {"cell": {"a": 33.423, "b": 3.892, "c": 14.464, "beta": 90.36}, "sites": [["Bi", "4i", 0.1344, 0, 0.4855], ["Bi", "4i", 0.3228, 0, 0.7699], ["Bi", "4i", 0.447, 0, 0.2902], ["In", "2a", 0, 0, 0], ["In", "2c", 0, 0, 0.5], ["In", "4i", 0.0698, 0, 0.22], ["In", "4i", 0.2179, 0, 0.9161], ["In", "4i", 0.3264, 0, 0.2799], ["In", "4i", 0.4022, 0, 0.0059], ["S", "4i", 0.0057, 0, 0.3187], ["S", "4i", 0.0621, 0, 0.9013], ["S", "4i", 0.1144, 0, 0.6816], ["S", "4i", 0.1251, 0, 0.1028], ["S", "4i", 0.193, 0, 0.3482], ["S", "4i", 0.2217, 0, 0.7372], ["S", "4i", 0.2277, 0, 0.0902], ["S", "4i", 0.3185, 0, 0.4591], ["S", "4i", 0.3376, 0, 0.1016], ["S", "4i", 0.397, 0, 0.6897], ["S", "4i", 0.4472, 0, 0.4729], ["S", "4i", 0.4661, 0, 0.8947]], "relaxed_in": "r²SCAN", "starting_structure": "a calculated one from the Materials Project"}, "ground_state": {"method": "r²SCAN", "program": "our DFT code", "energy_above_hull_meV_per_atom": 10, "magnetic_order": "none"}, "notes_on_the_results": {"notes": ["Charges from +1 to −1 were calculated, in a supercell of 120 atoms whose images lie 11.7 Å apart. There, at one mean-value k-point, away from Γ, VASP relaxed 13 defect structures with PBEsol, and then, with r²SCAN, the best at each charge that the defect held. A relaxation stops, often at its first step in the second functional, once it is predicted to gain under 4 meV more in the first or 8 meV in the second, and that gain is counted. One that runs out of steps may have up to 50 meV left. The size correction (after Kumagai and Oba) uses a static permittivity of 28 to 62 by axis. Of three sites it is on the one that is lowest at a charge of +1, by 0.11 and 0.21 eV in PBEsol. Its other charges were started only there, and on another site its levels may differ. Of the six sites that In has, only three were calculated.", "Aligned by the mean electrostatic potential, HSE06's valence-band top lies 0.33 eV below r²SCAN's, and its conduction-band bottom 0.12 eV above r²SCAN's, whose gap is 1.64 eV with the supercell's settings. These values leave out spin–orbit coupling, which narrows the ground state's gap by 0.12 eV. Unless it is said below, a deep level stays put while those edges move, so its depth changes by that edge's shift.", "At a charge of +1, it has 6 S at 2.53 to 2.62 Å, where In had 6 S at 2.57 to 2.68 Å. At a charge of −1, it has 6 S at 2.66 to 3.02 Å, where In had 6 S at 2.57 to 2.68 Å. At a charge of 0 the defect has the localised electron. 32% of its orbital is on one Sn, with 43% in all on six S nearby. The Sn's 6 bonds to S, of 2.53 to 2.62 Å, lengthen by between 0.08 and 0.14 Å.", "These energies put the crystal 10 meV per atom above its competing phases of other formulas, which is within the functional's error, so it is taken as level with them, which narrows the chemical potentials' range or fixes them.", "The following capture's numbers are only for information, and aren't settled, since the energy of one of its two charges isn't. At a charge of 0 the defect can capture a hole from the valence-band top, which frees 1.59 eV. The atoms then move, by 3.3 amu^½ Å in mass-weighted distance, and give 0.48 eV to phonons, so the emission peaks at 1.10 eV. Of that relaxation, 0.12 eV is the correction for the cell's size, mostly for the ions' polarisation beyond it. The motion and its forces are only those within the cell. By the forces that set off that motion, the phonons' mean energy is 29 meV, and so the Huang–Rhys factor is 17. That makes the band 0.28 eV wide at half its height in the cold, and 0.39 eV at 300 K. The two states' parabolas cross 0.63 eV up, which is the classical barrier to capture without light. Any error in HSE06's gap passes into these energies.", "At a charge of 0 the electron is loosely trapped. In our tests such ones came out up to 1.1 eV deeper than in HSE06, so that charge's energy and levels aren't settled. That charge may be the lowest in mid-gap, so the energy there isn't settled.", "These numbers aren't settled, and are only for information. The charges that came out stable are +1, 0 and −1. With the Fermi level at the valence-band top, the formation energy came out at 0.43 eV at a charge of 0. A localised carrier's energy is from an orbital of the distorted cell without it, and moves with its band edge from r²SCAN to HSE06. Counted from the valence-band top, the runs put the level (+1/0) at 1.58 eV and the level (0/−1) at 1.61 eV. In mid-gap the formation energy came out at −0.11 eV.", "With the Fermi level less than 1.15 eV above the valence-band top, or less than 0.05 eV below the conduction-band bottom, its energy is below zero, so it would form until it had pushed the Fermi level back.", "The remaining notes are on the crystal's structure and ground state.", "The ground state's band edges weren't searched for again with spin–orbit coupling, so its gap with that may be too wide.", "Spin–orbit coupling narrows the gap in r²SCAN little, if at all. In our tests on such compounds of Pb, Bi or Po, that gap was typically 20 to 30% narrower than HSE06's, which may itself be too wide."], "on_the_method": {"known_error": "Twenty donors' levels were 0.15 eV from measured ones on average, but the seven deeper than 0.1 eV were 0.4 off and the worst 1.4; formation energies were 0.5 eV off for Schottky and Frenkel pairs, nearly all in halides, and a like calculation of neutral oxygen vacancies was 0.8 eV off."}}, "run_times": {"this_property": ["Our DFT code, r²SCAN single point (40 atoms, 20 k-points): 7 s on 16 vCPUs (AMD EPYC).", "Our DFT code, HSE06 single point with band energies (40 atoms, 10 k-points, bands at 4 k-points): 4.7 min on 32 vCPUs (AMD EPYC).", "Our DFT code, r²SCAN single point with band energies (40 atoms, 40 k-points, bands at 4 k-points): 12 s on 16 vCPUs (AMD EPYC).", "Our DFT code, r²SCAN DFPT Γ-point phonons, permittivity and Born charges with their ground state (40 atoms, 40 k-points, further k-points of its own for the field's response): 10 min on 16 vCPUs (AMD EPYC).", "Our DFT code, r²SCAN DFPT Γ-point phonons with their ground state (40 atoms, 96 k-points): 39 min on 16 vCPUs (AMD EPYC).", "pydefect, finite-size charge corrections, 18 runs: 2 to 11 s each on 4 vCPUs (AMD EPYC), summing to 64 s.", "Its runs, timed or not, include those on the perfect crystal, and any on an element, but not those behind its hull of competing phases."]}}